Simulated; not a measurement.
{"formula": "TmNiBi", "space_group": "F-43m", "property": "band gap", "method": {"name": "HSE06, without phonons or spin–orbit coupling, but for the values that name the coupling", "program": "our DFT code", "known_error": "We have no test on a narrow gap among heavy atoms with 4f electrons in the core, and in our tests on 56 compounds of Tl, Pb or Bi, HSE06 without spin–orbit coupling missed the measured gap by 0.5 eV on average, and was usually too wide."}, "notes": ["Real 4f levels can lie within the gap, and absorb light below it.", "The remaining notes are on the crystal's structure and ground state.", "Tm is calculated as trivalent, with its 4f electrons held in the core, so their moment and levels are left out. Its PAW file is pslibrary's, regenerated with an added f projector that was set by agreement with VASP.", "Tm's empty 4f level may really lie below the conduction band, and narrow the gap.", "The ground state's values with spin–orbit coupling are our DFT code's without it, plus the changes that VASP finds in r²SCAN, since our DFT code can't add it with our PAW files that hold 4f electrons in the core."], "caution": "The crystal's structure or ground state is in some doubt; see the notes after the results.", "structure": {"cell": {"a": 6.37}, "sites": [["Tm", "4a", 0, 0, 0], ["Ni", "4c", 0.25, 0.25, 0.25], ["Bi", "4b", 0.5, 0.5, 0.5]], "relaxed_in": "r²SCAN", "starting_structure": "a calculated one from the Materials Project"}, "values": {"band_gap_eV": 0.26, "gap_type": "indirect", "valence_top_at": "Γ", "conduction_bottom_at": "X", "least_direct_gap_eV": 0.97, "least_direct_gap_at": "Γ", "band_gap_with_spin_orbit_eV": 0.21, "least_direct_gap_with_spin_orbit_eV": 0.95}, "ground_state": {"method": "r²SCAN", "program": "our DFT code", "energy_above_hull_meV_per_atom": 0, "band_gap_eV": 0.26, "band_gap_with_spin_orbit_eV": 0.21, "magnetic_order_without_4f_moments": "none"}, "notes_on_the_results": {"notes": ["The gap with spin–orbit coupling is HSE06's, less the 0.05 eV that the coupling takes from the gap in VASP's r²SCAN on this structure. That is only an estimate, and may be too wide, since VASP's band edges weren't searched for. The least direct gap with it is estimated in the same way. The coupling can't be added in our DFT code, since our PAW files with 4f electrons in the core are only scalar-relativistic.", "The coupling changes the ground state's gap, and its direct gaps on average, by so little that the bands are taken not to be inverted by it.", "The remaining notes are on the crystal's structure and ground state.", "The ground state's band edges weren't searched for again with spin–orbit coupling, so its gap with that may be too wide."]}, "run_times": {"this_property": ["Our DFT code, HSE06 single point (3 atoms, 6×6×6 k-mesh): 12 s on 16 vCPUs (AMD EPYC).", "Our DFT code, HSE06 single point with band energies (3 atoms, 6×6×6 k-mesh, bands at 2 k-points): 23 s on 16 vCPUs (AMD EPYC).", "Together these used 9.3 vCPU-minutes."]}}